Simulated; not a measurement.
{"formula": "Ba2GeO4", "space_group": "Pnma", "property": "large polarons", "method": {"name": "r²SCAN, by Fröhlich's model and Feynman's solution of it, from the band masses, the Born charges and the vibrations at Γ", "program": "dft", "known_error": "In our tests on six simple semiconductors and halides, the electrons' coupling lay within 20% of the value that follows from measurements in five (listed by Devreese, arXiv:cond-mat/0004497) and was half of it in CuCl (whose measured phonon we took from memory), and holes, edges of d or f bands and compounds of Pb, Bi or Po weren't tested."}, "notes": ["Masses are in electron masses, at the polar phonons' energy from each band edge, and α is the Fröhlich coupling. The model leaves out short-range forces, which can trap a carrier whatever its α.", "The remaining notes are on the crystal's structure and ground state.", "The gap in r²SCAN is typically 20 to 30% too narrow, by our tests."], "caution": "Some of these results are doubtful; see the notes after them.", "values": {"electron_frohlich_coupling": 3.14, "electron_polaron_binding_meV": 142, "electron_polaron_mass_m_e": 1.0, "hole_frohlich_coupling": 5.98, "hole_polaron_binding_meV": null, "hole_polaron_mass_m_e": null, "mean_longitudinal_polar_phonon_meV": 43}, "structure": {"cell": {"a": 12.64, "b": 7.823, "c": 5.587}, "sites": [["Ba", "4a", 0, 0, 0], ["Ba", "4c", 0.2154, 0.25, 0.4849], ["Ge", "4c", 0.3997, 0.25, 0.9343], ["O", "4c", 0.0299, 0.25, 0.6899], ["O", "4c", 0.4065, 0.25, 0.2483], ["O", "8d", 0.1647, 0.5687, 0.311]], "relaxed_in": "r²SCAN", "starting_structure": "a calculated one from the Materials Project"}, "ground_state": {"method": "r²SCAN", "program": "dft", "energy_above_hull_meV_per_atom": 72, "magnetic_order": "none"}, "notes_on_the_results": {"notes": ["ε∞ is 3.06 and ε₀ is 10.7, and 1/ε∞ − 1/ε₀, as a mean over directions, is 0.233. The longitudinal polar modes that screen most lie between 23 and 91 meV. One mean stands for them only roughly.", "Electrons, at Γ: the conductivity mass is 0.53, and α uses ⟨√m⟩² = 0.53. Summed over the polar modes, α is 3.14, and with a mean phonon of 43 meV the length √(ħ/2mω) is 12.9 Å. The polaron is bound by 142 meV, and its mass is 1.0.", "Holes, at Γ: the conductivity mass is 1.6, and α uses ⟨√m⟩² = 1.9. Summed over the polar modes, α is 5.98, and with a mean phonon of 43 meV the length √(ħ/2mω) is 6.8 Å. The polaron is bound by 288 meV, and its mass is 26. With the band's anisotropy, the coupling is taken to add to the polaron's mass as α = 7.12 would in a round band. By direction and band, the masses run from about 0.82 to 4.0 or more, so one mass stands for them only roughly. The polaron's binding and mass count as no value, since so strongly coupled a carrier may well trap itself and hop, which a large polaron's model doesn't describe.", "The lowest vibration at Γ, at 16 cm⁻¹, is too near zero to tell whether the crystal would distort.", "The remaining notes are on the crystal's structure and ground state.", "The crystal lies 72 meV per atom above another structure of this formula, one from the Materials Project in space group P2_1/c."]}, "run_times": {"this_property": ["r²SCAN DFPT Γ-point phonons, permittivity and Born charges with their ground state (28 atoms, 16 k-points, further k-points of its own for the field's response): 69 s on 16 vCPUs (AMD EPYC).", "r²SCAN single point with band energies (28 atoms, 16 k-points, bands at 56 k-points): 23 s on 16 vCPUs (AMD EPYC).", "Together these used 25 vCPU-minutes."]}}